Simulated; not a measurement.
{"formula": "CaMg3Rh", "space_group": "P2_1/m", "property": "orbital make-up of the electronic states", "method": {"name": "r²SCAN, with Löwdin's projections of the states", "program": "our DFT code", "known_error": "In our tests on 61 crystals, our DFT code and VASP agreed within 0.05 eV on a centre and 1 point on a share nine times in ten, but another choice of orbitals often changes a share by 10 to 60% of itself, and typically moves a centre by 0.1 eV, or by 0.3 for an early metal's d and 0.7 for a metal's p."}, "notes": ["Our DFT code projects the states on free atoms' orbitals, made orthogonal by Löwdin's method, and our own script averages over energy, so counts and shares are approximate.", "A shell's centre is the mean energy of the middle 80% of its filled states, over all its element's atoms, and its marks are the means around their 10% and 90% points. Its count includes its share of the bonds, so a formally empty shell has one too.", "Energies are from the Fermi level, and states are counted down to −12 eV. A shell may have gaps between its marks, so its centre is a mean and needn't be a level. Weight in a distant band can pull a mark far out, and the centre too.", "Densities of states are of both spins, and are converged to about 5%, except beside narrow peaks and in dips. Those at the Fermi level are averaged over about 0.1 eV, so beside a steep edge they take in its tail.", "The empty d shell of Ca is projected on for the shares, and not for the counts.", "The d shell of Ca is wide enough to take in part of the neighbours' states, so its weight at the Fermi level can be too high."], "caution": "Some of these results are doubtful; see the notes after them.", "values": {"filled_shells": {"Rh 4d": {"electrons_per_atom": 9.1, "centre_eV": -1.94, "lower_mark_eV": -2.8, "upper_mark_eV": -1.0}}, "states_at_the_fermi_level_per_eV_per_atom": 0.44, "mean_states_per_eV_per_atom_in_ranges_from_the_fermi_level": {"−1.5 to 0 eV": 0.6, "−0.3 to 0 eV": 0.48, "0 to 0.3 eV": 0.45, "0 to 1.5 eV": 0.48}, "shares_at_the_fermi_level_percent": {"Rh 4d": 18, "Ca 3d": 17, "the rest": 65}, "states_at_the_fermi_level_per_eV_per_atom_of_its_element": {"Ca 3d": 0.38, "Rh 4d": 0.38}}, "structure": {"cell": {"a": 5.588, "b": 6.005, "c": 7.221, "beta": 109.93}, "sites": [["Ca", "2e", 0.0852, 0.25, 0.3961], ["Mg", "2e", 0.026, 0.25, 0.8717], ["Mg", "4f", 0.4865, 0.0001, 0.2121], ["Rh", "2e", 0.6429, 0.25, 0.5355]], "relaxed_in": "r²SCAN", "starting_structure": "a calculated one from the Alexandria database"}, "ground_state": {"method": "r²SCAN", "program": "our DFT code", "energy_above_hull_meV_per_atom": 68, "magnetic_order": "none"}, "notes_on_the_results": {"notes": ["Within 1.5 eV of the Fermi level the density of states, per eV and atom and averaged over about 0.1 eV, is highest (1.05) at the lower end of that range. Within 1.5 eV of the Fermi level it is lowest (0.40) at the upper end of that range.", "The rest of the states lies in shells that aren't named, such as most elements' outer s, or in no orbital, as between the atoms. At the Fermi level it is so large that the named shells are a poor description. Most metals' empty p shells aren't projected on, so their neighbours' counts and shares take in part of that weight."]}, "run_times": {"this_property": ["Our DFT code, r²SCAN single point with density of states, 2 runs (10 atoms, 252 k-points, 1,430-point k-mesh for the density of states): 30 to 37 s each on 16 vCPUs (AMD EPYC).", "Of these, the runs added for the analysis of the shells (methods run: r²SCAN) used 9.9 vCPU-minutes.", "Of these, the runs added for the analysis of the Fermi level (methods run: r²SCAN) used 8.0 vCPU-minutes.", "A calculation may also rest on runs that weren't added for it."]}}